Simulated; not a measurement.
{"formula": "SrHfO3", "space_group": "Pm-3m", "property": "band gap", "method": {"name": "HSE06, without phonons or spin–orbit coupling, but for the values that name the coupling", "program": "dft"}, "notes": ["The change that spin–orbit coupling makes to the gap is from HSE06 made self-consistent with it."], "caution": "The crystal's structure or ground state is in some doubt; see the notes after the results.", "values": {"band_gap_eV": 5.36, "gap_type": "indirect", "valence_top_at": "R", "conduction_bottom_at": "Γ", "least_direct_gap_eV": 5.65, "least_direct_gap_at": "Γ", "band_gap_with_spin_orbit_eV": 5.29, "least_direct_gap_with_spin_orbit_eV": 5.47}, "measured": ["Measured: band gap 6.1 eV (cubic perovskite).", "Measured on SrHfO3 (Pnma): band gap 6.1 eV (film, spectroscopic ellipsometry)."], "structure": {"cell": {"a": 4.118}, "sites": [["Sr", "1a", 0, 0, 0], ["Hf", "1b", 0.5, 0.5, 0.5], ["O", "3c", 0, 0.5, 0.5]], "relaxed_in": "r²SCAN", "starting_structure": "a calculated one from the Materials Project"}, "ground_state": {"method": "r²SCAN", "program": "dft", "energy_above_hull_meV_per_atom": 39, "band_gap_eV": 4.37, "band_gap_with_spin_orbit_eV": 4.28, "magnetic_order": "none"}, "notes_on_the_results": {"notes": ["The remaining notes are on the crystal's structure and ground state.", "The crystal lies 39 meV per atom above another structure of this formula, one from the Materials Project in space group Pnma."], "on_the_method": {"known_error": "In our tests on crystals other than halides to which it gave 4 to 6 eV, HSE06 missed 14 measured band gaps by 0.4 eV on average, nearly always too narrow, and 28 edges of absorption by as much, either way."}}, "run_times": {"this_property": ["HSE06 single point with band energies (5 atoms, 5×5×5 k-mesh, bands at 1 k-point): 9 s on 16 vCPUs (AMD EPYC).", "HSE06 single point (5 atoms, 54 k-points): 4 s on 16 vCPUs (AMD EPYC).", "HSE06+SOC single point (5 atoms, 54 k-points): 16 s on 16 vCPUs (AMD EPYC).", "Together these used 7.7 vCPU-minutes."]}}